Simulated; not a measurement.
{"formula": "Pb2MnSnCl8", "space_group": "P2/m", "property": "band gap", "method": {"name": "HSE06, without phonons or spin–orbit coupling, but for the values that name the coupling", "program": "dft", "known_error": "In our tests on 44 magnetic insulators of 3d metals, HSE06 missed the measured gap, mostly an edge of absorption, by 0.7 eV on average, and was usually too wide."}, "notes": ["Whether the gap is direct is judged in the zone of the magnetic cell, which is twice as large as the crystal's primitive cell and folds its bands.", "Excitations within a partly filled d shell can absorb light far below this gap.", "That is with the moments along c, and is only an estimate, since a magnet's band edges may be other states in the two methods.", "The remaining notes are on the crystal's structure and ground state.", "r²SCAN+U+rVV10 can choose the wrong magnetic order, or give one to a crystal that really has none."], "structure": {"cell": {"a": 6.292, "b": 8.342, "c": 6.545, "beta": 90.14}, "sites": [["Pb", "2i", 0, 0.2383, 0], ["Mn", "1g", 0.5, 0, 0.5], ["Sn", "1h", 0.5, 0.5, 0.5], ["Cl", "2m", 0.2769, 0, 0.824], ["Cl", "2n", 0.2519, 0.5, 0.8543], ["Cl", "4o", 0.267, 0.2267, 0.3605]], "relaxed_in": "r²SCAN+U+rVV10 (U = 1.7 eV on Mn)", "starting_structure": "a calculated one from the Alexandria database"}, "values": {"band_gap_eV": 3.68, "gap_type": "indirect", "least_direct_gap_eV": 3.78, "band_gap_with_spin_orbit_eV": 3.24, "sizes_of_the_largest_moments_within_atomic_spheres_μB": {"Mn": 4.51}}, "ground_state": {"method": "r²SCAN+U+rVV10", "program": "dft", "energy_above_hull_meV_per_atom": 70, "band_gap_eV": 3.18, "band_gap_with_spin_orbit_eV": 2.75, "magnetic_order": "antiferromagnetic"}, "notes_on_the_results": {"notes": ["The gap with spin–orbit coupling is HSE06's, less the 0.44 eV that the coupling takes from the gap in r²SCAN+U+rVV10 on this structure."]}, "run_times": {"this_property": ["HSE06 single point with band energies (24 atoms, 8 k-points, bands at 4 k-points, spin-polarised): 57 s on 16 vCPUs (Intel Xeon).", "PBEsol+U single point (24 atoms, 5 k-points, spin-polarised): 26 s on 4 vCPUs (Intel Xeon).", "HSE06 single point (24 atoms, 8 k-points, spin-polarised): 29 s on 16 vCPUs (Intel Xeon).", "Together these used 25 vCPU-minutes."]}}